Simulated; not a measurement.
{"formula": "La8IrSn2", "space_group": "C2/m", "property": "Mössbauer parameters", "of": {"nucleus": "119Sn"}, "method": {"name": "r²SCAN", "program": "dft", "known_error": "In our tests its isomer shifts missed 27 measured ones by 0.12 mm/s on average, and its splittings were typically a quarter off, and too large for tin(II)."}, "notes": ["The parameters are for atoms at rest. Velocities are for the γ ray of 23.87 keV. The splitting has the sign of eQVzz, for the excited level's tabulated quadrupole moment Q of −132 mb (Stone, IAEA, INDC(NDS)-0833, 2021).", "The hyperfine field rests on the calculated magnetic order, leaves out its orbital and dipolar parts, and isn't given as a value. At Sb in Pd₂MnSb it was 15% too large (Phys. Rev. C 13, OSTI 7362589).", "The isomer shift is against CaSnO₃ or SnO₂, from the density at the nucleus by a straight line that is fitted to the measured shifts of 27 sites. How well it ranks similar crystals hasn't been tested.", "Spin–orbit coupling is left out, which can move the gradients at and beside Ir and Sn. In our tests it moved some heavy elements' by next to nothing, and Bi's in Bi₂Se₃ by over half.", "The gradients are those of the magnetic state, whose order, uneven filling of the orbitals or slight distortion can give a site a gradient or an asymmetry that the structure's symmetry forbids.", "Where the asymmetry is near 1, the signs and Vzz's axis say little."], "caution": "The crystal's structure or ground state is in some doubt; see the notes after the results.", "values": {"sites": {"Sn": {"isomer_shift_mm_per_s": 1.82, "quadrupole_splitting_mm_per_s": 0.49, "Vzz_1e21_V_per_m2": -5.36, "asymmetry": 0.81, "Vzz_axis": "along b", "contact_hyperfine_field_T": null}}}, "structure": {"cell": {"a": 19.675, "b": 5.465, "c": 6.977, "beta": 109.71}, "sites": [["La", "4i", 0.0873, 0, 0.7492], ["La", "4i", 0.1466, 0, 0.3235], ["La", "4i", 0.2795, 0, 0.8564], ["La", "4i", 0.4916, 0, 0.7721], ["Ir", "2a", 0, 0, 0], ["Sn", "4i", 0.3298, 0, 0.3712]], "relaxed_in": "r²SCAN", "starting_structure": "a calculated one from the Alexandria database"}, "ground_state": {"method": "r²SCAN", "program": "dft", "energy_above_hull_meV_per_atom": 64, "magnetic_order": "ferromagnetic", "kind_of_order_is_decided_in_this_method": false}, "notes_on_the_results": {"notes": ["At Sn the calculation gives a contact hyperfine field of −2.1 T, counted as positive along the crystal's net spin moment.", "By Löwdin's projections, Sn's valence shell holds 1.36 s and 3.03 p electrons, of which the p orbital along the axis of Vzz holds 1.02 electrons, and the two across it 1.01 each on average. These counts move charge from anions to cations, so they compare only between sites with like neighbours, and to about 0.03 electron. In our tests an imbalance of under 0.2 electron followed the gradient poorly. In a few test crystals an s electron was worth about +3.6 mm/s of shift, and a p electron −0.4.", "The remaining notes are on the crystal's structure and ground state.", "The magnetic order is undecided, since the lowest states are too close to rank with confidence. DFT often gives a metal weak moments that the real one lacks, so this one's may not be real."]}, "run_times": {"this_property": ["r²SCAN single point with electric field gradients, 2 runs (11 atoms, spin-polarised): 57 s (243 k-points) and 2.1 min (576 k-points) on 16 vCPUs (AMD EPYC).", "r²SCAN single point (11 atoms, 243 k-points, spin-polarised): 73 s on 16 vCPUs (AMD EPYC).", "Together these used 68 vCPU-minutes."]}}